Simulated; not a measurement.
{"step": "CH3CCH2* → CH2CCH2* + H*", "face": "tetragonal MoSi₂(110)", "about": "Part of a network of reactions for the thermal atomic layer deposition of MoSi2 on itself. The slab was cut from the crystal at rev-vdW-DF2's lattice (a = 3.215, c = 7.867 Å), and is 6.8 Å thick, with its lowest 50% of atoms held and Mo and Si outermost. In rev-vdW-DF2 its surface energy is 8% above that of the lowest face that was tried, (112), at chemical potentials midway between those of the film's equilibria with its two neighbouring solids. In rev-vdW-DF2's tests of this slab with Cl, CO and an adatom, a finer k-mesh than the energies' moved an energy of adsorption by up to 0.005 eV (0.2%), a wider cell (where the site was the same) by 0.007 eV (0.3%), and more held layers by 0.04 eV (2.1%), where the percentages are of those energies' mean size. The film is taken to be this form of the crystal, though it may grow in another, or be amorphous.", "method": "Plane-wave PAW DFT in our DFT code. rev-vdW-DF2 made the structures and vibrations, from starts that learned potentials proposed, and r²SCAN+rVV10, optB88-vdW and RPBE are single points on those structures. optB88-vdW is close kin to rev-vdW-DF2, so their agreement shows little, and RPBE has no dispersion, so it binds large fragments too weakly. A star marks what is adsorbed. Each fragment is alone in its cell on a clean face, where a film that grows is crowded and rough. Energies are electronic, with no zero-point energy unless they say so. The slab is Mo28Si56, with its lowest 42 atoms held, in a cell of 1.25 nm² by 22.5 Å, with a dipole correction. Its k-mesh is 2×2 shifted for structures and 3×3 for energies, which are extrapolated from a Gaussian smearing of 0.2 eV. Each energy had a search for lower electronic states. rev-vdW-DF2's also tested for a magnet, and the other methods have spin only where it found one. Wavenumbers are with the slab held still, so by the reduced mass the stretch of a bond to one of its atoms is too low, by up to about half where that atom is much the lighter. Reactants and products are each at their lowest found, and apart, from runs that aren't among those timed here. Atoms count as bonded within 1.22 times the sum of their covalent radii plus 0.1 Å, and hollows of different stacking aren't told apart.", "search": "The learned potential PET-MAD began 18 scans and 40 guesses with the bonds half made, and refined the lowest, which it also tried at 24 other places. Another learned potential climbed from 32 copies of the lowest tops. DFT tried 2 of the lowest paths, and a lower one may exist. Moves between sites and conformers are taken to be faster than the step. One calculator jumped between all these structures, which is the likely cause of any warning on its trajectory's energy.", "known_errors": ["Against 15 barriers of small molecules on Ru, Rh, Ir and NiAl, derived from measurements (three are those of functionals that match molecular beams, one of them RPBE), the mean absolute error was 0.41 eV (46% of the mean size) in rev-vdW-DF2, 0.50 (55%) in r²SCAN+rVV10, 0.35 (39%) in optB88-vdW and 0.16 (18%) in RPBE. On average rev-vdW-DF2 put the 7 from the gas 0.56 eV (77%) too low, the 5 splittings on the surface 0.29 eV (31%) too low and the 3 recombinations 0.28 eV (22%) too high. In rev-vdW-DF2, 29 differences between them of over 0.2 eV (0.87 on average) were 58% off, and 86% had the right sign. So rev-vdW-DF2 missed our pass mark (0.2 eV and 25%, with differences under 50% off and 85% right in sign). RPBE met it. Trends between faces are barely tested. No measured case had a halogen, a precursor or a large ligand, or was on Mo or a silicide.", "A random 162 steps were searched again on PET-MAD alone, about three times as hard and from another seed. In rev-vdW-DF2 its top was over 0.1 eV lower (about 14% of a typical barrier) in 24, and that much higher in 11. Only 10 of the lower ones were converged saddles that lead to the products, and those were at most 0.5 eV lower.", "As a test of the program alone, VASP made r²SCAN+rVV10 single points on the same structures for 1099 steps of smaller fragments without spin. Its barriers differed from our DFT code's by a mean 0.004 eV (0.6% of their mean size), and by at most 0.03."], "outcome": "The top is a saddle that was converged on DFT's forces, with a negative curvature along its mode. DFT relaxations from its two sides gave the structures before and after it. Those could stop at 0.05 eV/Å, so either may be a shelf and no true minimum.", "top_above_the_reactants_eV": {"rev-vdW-DF2": 0.25, "r²SCAN+rVV10": 0.28, "optB88-vdW": 0.27, "RPBE": 0.29, "range": "0.04 eV, 15% of their mean size (0.03 eV without RPBE)"}, "reaction_energy_eV": {"rev-vdW-DF2": 0.03, "r²SCAN+rVV10": 0.09, "optB88-vdW": 0.0, "RPBE": 0.08, "range": "0.09 eV, of values near zero (0.09 eV without RPBE)", "signs": "too near zero to tell"}, "rates": {"about": "By transition-state theory, at kT/h over the highest in free energy of the top and the two sides, with no tunnelling, diffusion or count of equivalent paths. Where two fragments meet, a constant is per site, and is to be multiplied by both coverages. The adsorbate's atoms vibrate harmonically on a rigid slab, with imaginary modes and those under 50 cm⁻¹ raised to that, which understates the entropy of what is loosely bound.", "°C": [200, 300, 400], "forward": {"rev-vdW-DF2_zero_point_change_to_the_top_eV": -0.1, "rev-vdW-DF2_prefactor_over_the_top_at_300_°C_per_s": "7.6e+12", "log10_rate_constant_per_s": {"rev-vdW-DF2": [11.2, 11.6, 11.8], "r²SCAN+rVV10": [10.9, 11.3, 11.6], "optB88-vdW": [11.1, 11.4, 11.7], "RPBE": [10.9, 11.3, 11.6], "range": [0.3, 0.3, 0.2], "range_without_RPBE": [0.3, 0.3, 0.2]}}, "backward": {"rev-vdW-DF2_zero_point_change_to_the_top_eV": 0.03, "rev-vdW-DF2_prefactor_over_the_top_at_300_°C_per_s": "3.0e+12", "log10_rate_constant_per_s": {"rev-vdW-DF2": [9.9, 10.3, 10.6], "r²SCAN+rVV10": [10.1, 10.5, 10.8], "optB88-vdW": [9.3, 9.8, 10.2], "RPBE": [10.0, 10.4, 10.7], "range": [0.8, 0.7, 0.6], "range_without_RPBE": [0.8, 0.7, 0.6]}}}, "in_rev-vdW-DF2": {"apart": {"CH3CCH2*": "C to 1 Mo and 1 Si (×2); H to 1 Mo (×2); C to 1 Mo", "CH2CCH2*": "C to 1 Mo and 1 Si (×2); H to 1 Mo; C to 1 Mo", "H*": "H to 1 Mo"}, "along_the_path": {"before": {"eV_against_the_top_on_the_structures_mesh": -0.26, "parting_C5–H8_Å": 1.18, "bonded": "C to 1 Mo and 1 Si (×2); H to 1 Mo (×2); C to 1 Mo"}, "top": {"eV_against_the_top_on_the_structures_mesh": 0.0, "parting_C5–H8_Å": 1.69, "bonded": "C to 1 Mo and 1 Si (×2); H to 1 Mo (×2); C to 1 Mo"}, "after": {"eV_against_the_top_on_the_structures_mesh": -0.16, "parting_C5–H8_Å": 2.38, "bonded": "C to 1 Mo and 1 Si (×2); H to 1 Mo; C to 1 Mo; H to 1 Mo and 1 Si"}}, "at_the_top": {"bonds_to_the_slab_Å": {"C1–Si(s)": [1.94], "C1–Mo(s)": [2.6], "H2–Mo(s)": [2.15], "C4–Si(s)": [1.88], "C4–Mo(s)": [2.38], "C5–Mo(s)": [2.4], "H8–Mo(s)": [1.76]}, "own_bonds_Å": {"C1–H2": 1.15, "C1–H3": 1.1, "C1–C4": 1.5, "C4–C5": 1.42, "C5–H6": 1.1, "C5–H7": 1.09}, "bader_charge_e": -1.64, "bader_charges_e": {"C1": -0.65, "H2": -0.04, "H3": 0.04, "C4": -0.8, "C5": -0.11, "H6": 0.04, "H7": 0.04, "H8": -0.17}, "work_function_eV": {"clean": 4.45, "with_it": 4.13}, "d_band_centre_of_the_bonded_atoms_when_clean_eV": -0.11, "largest_move_of_a_slab_atom_Å": 0.22, "wavenumbers_cm-1": "693i 188 235 303 344 399 459 499 561 646 822 922 962 1026 1062 1140 1296 1381 1429 1746 2463 2934 2980 3050", "structure_Å": "C1 0.00 0.00 1.68; H2 -0.63 -0.93 1.91; H3 0.77 0.00 2.47; C4 -0.86 1.21 1.53; C5 -0.71 2.41 2.27; H6 -0.01 2.39 3.12; H7 -1.58 3.05 2.45; H8 0.24 3.61 1.57; Si(s) 0.91 0.26 -0.01; Mo(s) -0.90 -1.70 -0.07; Si(s) -1.95 0.85 0.05; Mo(s) -0.06 2.85 0.00"}}, "run_times": ["a search for a fragment's poses with the learned potential PET-MAD (92 atoms): 394 s on 16 vCPUs (AMD EPYC).", "a search for a step's saddles with the learned potential PET-MAD (92 atoms): 796 s on 16 vCPUs (AMD EPYC).", "rev-vdW-DF2 search for a saddle and its ends in our DFT code, with the learned potential PET-MAD choosing the steps (92 atoms): 736 s on 16 vCPUs (Intel Xeon).", "rev-vdW-DF2 relaxation of a slab in our DFT code (84 atoms): 23 s on 16 vCPUs (AMD EPYC).", "rev-vdW-DF2 single point on a slab in our DFT code, with a search for lower electronic states, 3 runs (84 to 92 atoms): 35 to 324 s each on 16 vCPUs (AMD EPYC, Intel Xeon).", "r²SCAN+rVV10 single point on a slab in our DFT code, with a search for lower electronic states, 2 runs (84 to 92 atoms): 156 to 251 s each on 16 vCPUs (Intel Xeon).", "optB88-vdW single point on a slab in our DFT code, with a search for lower electronic states, 2 runs (84 to 92 atoms): 42 to 63 s each on 16 vCPUs (AMD EPYC, Intel Xeon).", "RPBE single point on a slab in our DFT code, with a search for lower electronic states, 2 runs (84 to 92 atoms): 30 to 101 s each on 16 vCPUs (AMD EPYC, Intel Xeon).", "searches for saddles and their ends with a learned potential, and not DFT (92 atoms): 19 s on one shared H100.", "rev-vdW-DF2 force constants of an adsorbate by finite differences in our DFT code, 2 runs (92 atoms): 684 to 728 s each on 16 vCPUs (Intel Xeon)."]}